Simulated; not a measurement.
{"formula": "SrMoF6", "space_group": "C2/m", "property": "refractive index and optical absorption", "method": {"name": "r²SCAN+U by independent particles, moved to HSE06's gap, without excitons, local fields, phonons or spin–orbit coupling", "program": "dft", "known_error": "We have no test on magnets, and in our tests on 54 other crystals with direct gaps over 1.2 eV, it missed the refractive index measured below the gap by 3% on average."}, "notes": ["Those differ slightly, which adds to the error of any difference between the runs, and can by itself fail a check.", "In a magnet one shift for all transitions is crude, and those within an ion's own shell, which colour many such crystals, are missing.", "The onsets share the error of HSE06's gap. In our one test on a magnet of a 4d or 5d metal HSE06's gap was about 2 eV wider than the measured one, and in 44 magnetic insulators of 3d metals it missed by 0.7 eV on average.", "The remaining notes are on the crystal's structure and ground state.", "The gap in r²SCAN+U may be too narrow, but a U on Mo or W can also open a gap in a crystal that is really a metal.", "r²SCAN+U can choose the wrong magnetic order, or give one to a crystal that really has none.", "With a U, an order of the d orbitals can distort a crystal far more than it really does."], "caution": "The crystal's structure or ground state is in some doubt; see the notes after the results.", "structure": {"cell": {"a": 10.501, "b": 6.179, "c": 6.1, "beta": 124.78}, "sites": [["Sr", "2a", 0, 0, 0], ["Mo", "2d", 0, 0.5, 0.5], ["F", "4i", 0.2723, 0, 0.2089], ["F", "8j", 0.0324, 0.2775, 0.3111]], "relaxed_in": "r²SCAN+U (U = 2.7 eV on Mo)", "starting_structure": "a calculated one, made by putting other elements into a structure from the Materials Project or the Crystallography Open Database and relaxing it with the learned potential PET-OMat"}, "values": {"refractive_index_at_long_wavelengths": 1.44, "electronic_permittivity": 2.06, "refractive_index_at_589_nm": 1.45, "refractive_index_at_589_nm_by_polarisation": {"at 48° from a": 1.43, "at 35° from c": 1.46, "at 33° from b": 1.46}, "birefringence_at_long_wavelengths": 0.025, "birefringence_at_589_nm": 0.029, "abbe_number": null, "onset_of_direct_absorption_at_1_per_μm_eV": 4.6, "onset_above_band_gap_eV": 2.31, "onset_of_direct_absorption_at_10_per_μm_eV": 6.1, "direct_absorption_at_589_nm_per_μm": 0, "efficiency_of_an_ideal_solar_cell_0.5_μm_thick_by_direct_absorption_percent": 0.1}, "ground_state": {"method": "r²SCAN+U", "program": "dft", "energy_above_hull_meV_per_atom": 13, "magnetic_order": "antiferromagnetic", "kind_of_order_is_decided_in_this_method": false}, "notes_on_the_results": {"notes": ["Every transition is moved up by 0.31 eV, which makes the least direct gap 2.30 eV, as in HSE06. That is also its band gap, to within 0.02 eV.", "The transition across r²SCAN+U's least direct gap is forbidden or nearly so: its Kane energy 2|p|²/m is under 0.01 eV. No transition at that point up to 3.0 eV higher has a mean Kane energy of 1 eV.", "Direct absorption that is under 1 per μm, but can still matter in a thick piece, begins at the least direct gap of 2.30 eV.", "The polarisations' onsets lie close together: their spread, from where one reaches 1 per μm to where all do, is 0.02 eV.", "Up to 9 eV, the mean ε₂, smoothed by 0.1 eV, has peaks of 1.4 at 6.3 eV, 1.2 at 7.4 eV, 1.6 at 7.7 eV and 1.0 at 8.3 eV.", "The mean index rises by 0.0088 from 656 to 486 nm, for an Abbe number of 51.0, which doesn't count, since the crystal absorbs at or near those wavelengths.", "Sunlight (AM1.5G) offers 9.2 mA/cm² above the band gap of 2.28 eV, of which a film 500 nm thick on a mirror, with no reflection at its front, absorbs 0.1. With only the radiative loss of a perfect absorber with that gap, a film's efficiency would be 0.1%.", "The remaining notes are on the crystal's structure and ground state.", "The crystal's relaxation began in space group I4/m with 8 atoms in the primitive cell, and didn't keep that symmetry.", "The crystal lies 13 meV per atom above another structure of this formula, one built by analogy with a form of SrCrF₆, in space group P-1.", "The magnetic order is undecided, since the lowest states are too close to rank with confidence.", "The gap depends on the order: in r²SCAN+U and on the same k-points, another state, with a net moment of 2.0 μB per formula unit, has a gap that is 0.06 eV narrower."]}, "run_times": {"this_property": ["HSE06 single point with band energies (16 atoms, 24 k-points, bands at 5 k-points, spin-polarised): 61 s on 16 vCPUs (AMD EPYC).", "PBEsol+U single point, 2 runs (16 atoms, 8 k-points, spin-polarised): 5 s each on 4 vCPUs (AMD EPYC).", "PBEsol+U search for the lowest filling of the orbitals (16 atoms, 8 k-points, spin-polarised, light settings): 24 s on 4 vCPUs (AMD EPYC).", "HSE06 single point with band energies (16 atoms, 24 k-points, bands at 5 k-points, spin-polarised): 6.3 min on 16 vCPUs (AMD EPYC).", "r²SCAN+U single point with independent-particle optics, 2 runs (16 atoms, 108 k-points, spin-polarised): 54 s (1 k-point for the optics, 46 empty bands) and 20 min (83 empty bands, k·p interpolation between the k-points) on 16 vCPUs (AMD EPYC).", "Together these used 7.6 vCPU-hours."]}}